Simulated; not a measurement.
{"formula": "La3Sn", "space_group": "Pm-3m", "property": "electric field gradients and quadrupole couplings", "method": {"name": "r²SCAN", "program": "dft", "known_error": "In our tests on 74 crystals, none a known magnet or with a U, 83 quadrupole couplings lay typically 10% from the measured ones, but small ones can be far off, and in four salts with nearly degenerate d orbitals Fe's Mössbauer splittings were mostly 1.6 to 3 times too large."}, "notes": ["The gradients are for atoms at rest. Vzz is the tensor's principal value of largest size. A coupling is the size of eQVzz/h, for the isotope's tabulated quadrupole moment Q (Stone, IAEA, INDC(NDS)-0833, 2021).", "Spin–orbit coupling is left out, which can move the gradients at and beside Sn. In our tests it moved some heavy elements' by next to nothing, and Bi's in Bi₂Se₃ by over half.", "The gradients are those of the magnetic state, whose order, uneven filling of the orbitals or slight distortion can give a site a gradient or an asymmetry that the structure's symmetry forbids. Where it makes a site's atoms differ, the largest is given. An NQR line leaves out the hyperfine field of that order, which would split it."], "caution": "The crystal's structure or ground state is in some doubt; see the notes after the results.", "structure": {"cell": {"a": 5.047}, "sites": [["La", "3c", 0, 0.5, 0.5], ["Sn", "1a", 0, 0, 0]], "relaxed_in": "r²SCAN", "starting_structure": "a calculated one from the Materials Project"}, "values": {"sites": {"La": {"Vzz_1e21_V_per_m2": 13.4, "asymmetry": 0.0, "Vzz_axis": "along ⟨100⟩", "isotope": "139La", "quadrupole_coupling_size_MHz": 66.8, "highest_NQR_line_MHz": 14.3}, "Sn": {"Vzz_1e21_V_per_m2": 0.0}}}, "ground_state": {"method": "r²SCAN", "program": "dft", "energy_above_hull_meV_per_atom": 0, "magnetic_order": "ferromagnetic", "kind_of_order_is_decided_in_this_method": false}, "notes_on_the_results": {"notes": ["The remaining notes are on the crystal's structure and ground state.", "Learned potentials relaxed some other structures of this formula and put them higher, and DFT didn't calculate them, so one may still be lower.", "The magnetic order is undecided, since the lowest states are too close to rank with confidence. DFT often gives a metal weak moments that the real one lacks, so this one's may not be real."]}, "run_times": {"this_property": ["r²SCAN single point with electric field gradients (4 atoms, 8,788 k-points, spin-polarised): 21 s on 16 vCPUs (AMD EPYC).", "r²SCAN single point with electric field gradients (4 atoms, 3,456 k-points, spin-polarised): 64 s on 4 vCPUs (Intel Xeon).", "Together these used 9.9 vCPU-minutes."]}}